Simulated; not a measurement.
{"formula": "MgPt4In3", "space_group": "I4/mmm", "property": "relaxed structure and formation energy", "method": {"name": "r²SCAN", "program": "our DFT code", "known_error": "On alloys and other crystals with few anions or none in our tests, it missed measured formation enthalpies by 0.05 eV per atom and volumes by 1.5% on average. Its competing phases and elements may have used any of our builds. Put on one zero, their energies agreed within 0.13 meV per atom in nine of ten, but about one magnetic run in fifty ended in another state."}, "notes": ["A learned potential took the relaxation's first steps, and DFT finished it. No distortion of lower symmetry was looked for, except any that an order of spins or orbitals brings, so the crystal may be unstable against one.", "The values with spin–orbit coupling rest on a further run, with no atom moved. All the others leave it out. In our tests on six compounds, our DFT code and VASP differed by 0.01 eV per atom on average in the coupling's effect on the formation energy.", "The hull is built from a list of measured and predicted phases of these elements, in the same method. Most of those were relaxed by a learned potential and then loosely by DFT, which in a few left the potential's cell as it was.", "In our tests the cohesive energies of 22 transition metals missed by 0.4 eV per atom on average, and a compound carries its elements' errors in proportion.", "The states at the Fermi level are averaged over about 0.1 eV.", "A label such as In1 counts that element's sites, in the structure's order.", "The formation energy is relative to hcp Mg, fcc Pt and tetragonal In.", "Our list of phases has no other structure of this formula, so none was compared."], "structure": {"cell": {"a": 4.832, "c": 11.798}, "sites": [["Mg", "2a", 0, 0, 0], ["Pt", "8g", 0, 0.5, 0.1246], ["In", "2b", 0, 0, 0.5], ["In", "4e", 0, 0, 0.2463]], "relaxed_in": "r²SCAN", "before_relaxation": {"source": "a calculated one from the Alexandria database", "space_group": "I4/mmm", "cell": {"a": 4.883, "c": 11.869}, "sites": [["Mg", "2a", 0, 0, 0], ["Pt", "8g", 0, 0.5, 0.1242], ["In", "2b", 0, 0, 0.5], ["In", "4e", 0, 0, 0.2463]]}}, "values": {"formation_energy_eV_per_atom": -0.607, "energy_above_hull_meV_per_atom": 90, "cohesive_energy_eV_per_atom": 4.56, "band_gap_eV": 0.0, "states_at_fermi_level_per_eV_per_atom": 0.28, "unenhanced_sommerfeld_coefficient_mJ_per_K2_per_mol_of_atoms": 0.66, "density_g_per_cm3": 13.85, "volume_Å3_per_atom": 17.22, "magnetic_order": "none", "formation_energy_with_spin_orbit_eV_per_atom": -0.563, "band_gap_with_spin_orbit_eV": 0.0, "states_at_fermi_level_with_spin_orbit_per_eV_per_atom": 0.28, "dimensions_of_bonding": 3, "is_polar": false, "nearest_neighbours_Å": {"Pt–In": 2.81, "Mg–Pt": 2.83}, "neighbours": {"Mg": "8 Pt at 2.83 Å and 2 In at 2.91 Å", "Pt": "6 In (2 at 2.81, 2 at 2.83 and 2 at 2.86 Å), 2 Mg at 2.83 Å and 2 Pt at 2.94 and 2.96 Å", "In1": "8 Pt at 2.83 Å and 2 In at 2.99 Å", "In2": "8 Pt (4 at 2.81 and 4 at 2.86 Å), 1 Mg at 2.91 Å and 1 In at 2.99 Å"}, "lowest_mixture_of_other_formulas": [{"formula": "PtIn", "space_group": "P6_3/mmc", "share_of_atoms": 0.75, "formation_energy_eV_per_atom": -0.626, "structure_is_from": "OQMD"}, {"formula": "MgPt", "space_group": "P4/mmm", "share_of_atoms": 0.25, "formation_energy_eV_per_atom": -0.912, "structure_is_by_analogy": true}], "energy_above_that_mixture_meV_per_atom": 90}, "notes_on_the_results": {"notes": ["No lower state came from starting with parallel spins."]}, "run_times": {"relaxation_and_ground_state": ["The learned potential PET-MAD, first guess at the structure, which DFT may not use (8 atoms): 11 s on 4 vCPUs (AMD EPYC).", "Our DFT code, r²SCAN single point, 5 runs (8 atoms): from 13 s (243 k-points, spin-polarised, light settings) to 23 s (600 k-points) on 4 vCPUs (Intel Xeon), summing to 80 s.", "Our DFT code, r²SCAN relaxation (8 atoms, 256 k-points, 5 steps): 26 s on 4 vCPUs (Intel Xeon).", "Our DFT code, r²SCAN relaxation (8 atoms, 600 k-points, 5 steps): 14 s on 16 vCPUs (Intel Xeon).", "Our DFT code, r²SCAN single point with band energies (8 atoms, 400 k-points, bands at 153 k-points): 35 s on 4 vCPUs (Intel Xeon).", "Our DFT code, r²SCAN single point with density of states (8 atoms, 147 k-points, 1,176-point k-mesh for the density of states): 22 s on 4 vCPUs (Intel Xeon).", "Our DFT code, r²SCAN+SOC single point with density of states (8 atoms, 147 k-points, 1,176-point k-mesh for the density of states): 26 s on 16 vCPUs (Intel Xeon).", "Together these used 22 vCPU-minutes."]}}